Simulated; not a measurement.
{"film": "amorphous Si₂N₂O", "guest": "Ge", "charge": "0", "method": "Plane-wave PAW DFT in our DFT code, at Γ, in fixed periodic cells with one added atom of the guest. Many starts were proposed by a learned potential, and r²SCAN found every structure here, with a cutoff of 330 eV, coarse grids and a held total spin. Energies are single points at those structures, with a free spin and the program's search for lower electronic states, in r²SCAN, r²SCAN+rVV10 and PBEsol at 570 eV, and in HSE06 and DD-PBE0 at 510 eV. (The cutoffs are smooth, and the program's warnings quote their upper ends, 10% higher.) Another method may prefer another site, spin or path than r²SCAN's. DD-PBE0 is PBE0 with 1/ε∞ of exact exchange, here 0.3. A full shell with a wide gap was tested for a magnetic state only in r²SCAN. There is no spin–orbit coupling, and no thermal or zero-point term. A cell's highest filled and lowest empty Kohn–Sham levels are given where they lie at the guest, shifted for its images, which can put them outside the gap.", "cells": "The film is modelled by 6 periodic cells, with no surface, which were chosen from 32 for a low energy, a wide gap and few dangling bonds. First the learned potential PET-MAD-S 1.6 quenched 1 from the melt at a median rate of about 60 K/ps, with springs to keep hot anions from pairing; learned NEP potentials quenched 5 from the melt at a median rate of about 4 K/ps and a chosen density, with springs against gas molecules, and the learned PET-MAD-S 1.6 annealed those. r²SCAN, in an earlier build of our DFT code, then aged each by keeping whichever of over 100 local disturbances lowered it, and r²SCAN+rVV10 relaxed it to zero stress. This record uses 3 of them.", "check_against_measurements": "This film and charge haven't been checked. In the method's main check, which it missed, singly charged ions' barriers in SiO₂ and As₂Se₃ were about a quarter too low. Six looser comparisons were from 56% too low to 31% too high, and four disputed or doubtful measurements were missed by factors of 2 to 9.", "known_errors": "Cells' barriers scatter by a median 21% of their mean. A missed chain leaves a barrier too high, and a missed site too low. Searched twice as hard from another seed, 11 barriers under 2.8 eV moved by a mean of 7% (37% at worst). Higher ones are usually too high: 11 moved by a mean of 12% (39% at worst), mostly downwards. The RPA, at r²SCAN's structures, differed from 113 full shells' barriers by a mean of 4%, and VASP's r²SCAN from 14 barriers by 1%. In cells four times as large, 9 barriers at charge +1 moved by a mean of 1.4%, and 3 other saddles weren't found again. Real films have rarer and deeper traps, and other defects, than a few small cells do.", "film_alone": {"atoms_in_a_cell": {"N": 44, "O": 22, "Si": 44}, "density_g_per_cm3": 2.84, "r²SCAN_permittivity_at_Γ_as_a_median_of_three_cells": {"static": 6.3, "optical": 3.3}, "gap_at_Γ_eV": {"r²SCAN": 3.74, "r²SCAN+rVV10": 3.68, "PBEsol": 3.19, "HSE06": 4.68, "DD-PBE0": 5.89}, "flaws_summed_over_these_cells": {"O with 3 bonds": 1, "Si with 5 bonds": 1, "N with 4 bonds": 1, "N with 2 bonds": 1}}, "definitions": "A cell's barrier is the highest top on the lowest chain of hops found that takes the guest from its lowest site to a site at least 10 Å away, and counts from the lowest site. The search, in r²SCAN, pulled the guest from the low sites in many directions, ran elastic bands between some of them, converged the saddles that mattered, and relaxed to both sides of each. The other methods were run only at the first site and r²SCAN's one or two highest tops, so they can miss their own highest. It's that atom's own barrier, with no field and no other defect. The charge is the whole cell's, and the barrier has no correction for its images. The film's strain energy is that of its atoms as they stand, with the guest taken away, over the untouched film. Its lasting change compares the last site with the first, each emptied and relaxed. Two of the film's atoms count as bonded up to 0.33 Å over their covalent radii's sum, unless both are Si, Ge, B or P and they share two or more N, O or C neighbours. A bond is listed as broken or made only if their distance also changes by over 0.5 Å, and a metal's contacts with metals, Si or Ge aren't listed.", "this_charge's_mean_energy_over_the_stablest_at_mid-gap_eV": {"r²SCAN": 0.0, "HSE06": 0.0}, "mean_barrier_eV": {"r²SCAN": 3.49, "r²SCAN+rVV10": 3.49, "PBEsol": 3.26, "HSE06": 3.51, "DD-PBE0": 3.54}, "methods_spread_percent_of_r²SCAN's": 8, "methods_agree_on_the_cells'_order": true, "rates": {"about": "log₁₀ of the rate a second of such a move, from each method's mean barrier, with an assumed prefactor of 10¹³ a second, no field, and the film and the charge unchanged. An error of 0.2 eV is 1.5 powers of ten at 400 °C.", "100 °C": {"r²SCAN": -34.1, "r²SCAN+rVV10": -34.1, "PBEsol": -31.0, "HSE06": -34.4, "DD-PBE0": -34.8, "r²SCAN's_slowest_and_fastest_cells": [-41.3, -26.2]}, "400 °C": {"r²SCAN": -13.1, "r²SCAN+rVV10": -13.1, "PBEsol": -11.4, "HSE06": -13.3, "DD-PBE0": -13.5, "r²SCAN's_slowest_and_fastest_cells": [-17.1, -8.7]}}, "by_cell": {"cell 1": {"search": "6 paths that a learned potential proposed, 391 pulls (58 of them drawing together atoms of the film that had lost a bond) and 20 bands met 84 sites and 31 converged saddles, in 11,546 force calls, of which the last 7,247 gained little or nothing.", "barrier_eV": {"r²SCAN": 2.9, "r²SCAN+rVV10": 2.86, "PBEsol": 2.52, "HSE06": 2.96, "DD-PBE0": 3.06}, "r²SCAN": {"lowest_site": {"film's_bonds_changed": {"broken": {"Si–O": 1}}, "neighbours_Å": "O 1.83, O 2.23, Si 2.48", "guest's_Bader_charge_e": 0.92, "cell's_moment_μB": 0, "highest_filled_level": {"over_the_film's_valence_edge_eV": 1.34, "share_on_the_guest": 0.33}, "film's_strain_energy_eV": 3.78, "atoms_within_3.6_Å_of_the_guest_xyz": "O 1.10 0.54 1.36; O 0.61 1.89 -1.02; Si -2.19 0.84 0.80; N -2.44 -0.87 0.90; N -2.11 -0.80 -1.91; Si 0.58 1.64 2.40; Si 1.46 2.75 0.13; Si -2.65 -1.72 -0.61; O 1.32 -2.59 -1.47; N -1.43 -2.98 -0.54; N -2.99 1.44 -0.68; Si -2.53 0.81 -2.14; O -0.79 1.15 3.14; Si -0.35 2.72 -2.10; O -0.16 -2.89 1.97; N 0.53 3.15 1.55"}, "highest_top": {"distance_from_the_lowest_site_Å": 9.2, "film's_bonds_changed_since_then": {"broken": {"Si–N": 1}, "made": {"Si–O": 1, "Si–Si": 1}}, "neighbours_Å": "O 2.04, O 2.06", "guest's_Bader_charge_e": 1.39, "cell's_moment_μB": 0, "lowest_empty_level": {"over_the_film's_valence_edge_eV": 1.53, "share_on_the_guest": 0.66}, "film's_strain_energy_eV": 6.36, "atoms_within_3.6_Å_of_the_guest_xyz": "O -0.44 1.92 0.52; O 1.76 0.25 -1.04; O 0.22 -2.57 0.24; N -2.96 -0.86 -0.28; N -2.30 1.66 -1.41; Si -1.44 2.80 -0.53; O -1.58 0.77 2.67; Si 1.71 -0.30 -2.72; N 1.75 1.88 2.00; Si 0.29 2.77 1.81; Si 3.32 0.29 -0.22; Si -1.25 -3.21 -0.21; N 0.16 -0.53 -3.41; N -1.45 -2.58 -1.85; N 3.20 -0.37 1.36; Si -3.43 0.73 -0.52"}, "hops": [{"top_eV": 2.45, "neighbours_at_the_top_Å": "O 1.90, O 2.41", "next_site_eV": 0.4, "neighbours_there_Å": "O 1.94, O 2.20, Si 2.46", "guest_moves_Å": 0.6, "film's_largest_move_Å": 2.1, "lesser_sites_passed": 1}, {"top_eV": 2.6, "neighbours_at_the_top_Å": "O 2.32, O 2.44, N 2.51", "next_site_eV": 0.77, "neighbours_there_Å": "N 1.99, Si 2.43", "guest_moves_Å": 5.0, "film's_largest_move_Å": 1.0, "lesser_sites_passed": 1}, {"top_eV": 2.76, "neighbours_at_the_top_Å": "N 1.77, N 1.85, Si 2.44", "next_site_eV": 2.47, "neighbours_there_Å": "N 1.75, N 1.84, Si 2.31, O 2.41", "guest_moves_Å": 2.7, "film's_largest_move_Å": 1.8, "lesser_sites_passed": 1}, {"top_eV": 2.81, "neighbours_at_the_top_Å": "N 1.81, N 1.95, Si 2.73", "next_site_eV": 2.12, "neighbours_there_Å": "N 2.13, N 2.14, N 2.44", "guest_moves_Å": 2.0, "film's_largest_move_Å": 1.5, "lesser_sites_passed": 1}, {"top_eV": 2.9, "neighbours_at_the_top_Å": "O 2.04, O 2.06", "next_site_eV": 2.63, "neighbours_there_Å": "O 2.08, O 2.08, N 2.29", "guest_moves_Å": 2.6, "film's_largest_move_Å": 0.3}, {"top_eV": 2.9, "neighbours_at_the_top_Å": "O 1.94, O 2.28", "next_site_eV": 2.28, "neighbours_there_Å": "O 2.04, N 2.20, N 2.28, O 2.34", "guest_moves_Å": 2.8, "film's_largest_move_Å": 0.3, "lesser_sites_passed": 1}], "film's_bonds_changed_at_the_end": {"broken": {"Si–N": 1}, "made": {"Si–O": 1, "Si–Si": 1}}, "lasting_change_in_the_film_eV": -1.31}}, "cell 2": {"search": "4 paths that a learned potential proposed, 562 pulls (104 of them drawing together atoms of the film that had lost a bond) and 16 bands met 112 sites and 36 converged saddles, in 15,719 force calls, of which the last 7,435 gained little or nothing.", "barrier_eV": {"r²SCAN": 3.56, "r²SCAN+rVV10": 3.59, "PBEsol": 3.27, "HSE06": 3.44, "DD-PBE0": 3.42}, "r²SCAN": {"lowest_site": {"film's_bonds_changed": {"broken": {"Si–N": 1, "Si–O": 1}, "made": {"Si–Si": 1}}, "neighbours_Å": "O 1.81, N 1.90", "cell's_moment_μB": 0, "highest_filled_level": {"over_the_film's_valence_edge_eV": 0.33, "share_on_the_guest": 0.29}, "film's_strain_energy_eV": 5.49, "atoms_within_3.6_Å_of_the_guest_xyz": "O -0.23 -1.26 1.28; N 1.66 -0.68 -0.64; O 0.28 0.19 -2.55; Si 2.12 0.05 -2.14; Si 2.79 -1.34 0.45; O 2.52 -0.55 1.84; N -1.40 2.86 -0.51; O 1.86 2.63 0.52; N -3.01 0.38 -1.36; Si -0.64 -2.63 2.00; N 2.20 1.89 -2.03; N -0.01 2.75 2.22; N -3.06 -1.05 1.48"}, "highest_top": {"distance_from_the_lowest_site_Å": 7.0, "film's_bonds_changed_since_then": {"broken": {"Si–N": 1, "Si–Si": 1}, "made": {"Si–N": 1, "Si–O": 1}}, "neighbours_Å": "N 1.91, Si 2.22", "guest's_Bader_charge_e": 0.56, "cell's_moment_μB": 0, "highest_filled_level": {"over_the_film's_valence_edge_eV": 1.5, "share_on_the_guest": 0.36}, "lowest_empty_level": {"over_the_film's_valence_edge_eV": 3.08, "share_on_the_guest": 0.52}, "film's_strain_energy_eV": 3.52, "atoms_within_3.6_Å_of_the_guest_xyz": "N 0.63 -0.53 1.73; Si 1.47 1.64 -0.25; O -2.00 -1.09 -1.03; N 2.52 0.21 0.02; Si 2.14 -1.08 1.16; N 0.97 1.84 -1.96; Si -0.59 -1.18 2.65; N -1.94 1.95 -1.19; Si -2.48 0.32 -1.65; Si -2.36 -2.12 0.14; N -1.49 -2.30 1.61; O 2.08 -2.48 0.29; Si -0.55 2.75 -2.01"}, "hops": [{"top_eV": 3.02, "neighbours_at_the_top_Å": "O 1.83, N 2.15, N 2.33", "next_site_eV": 1.9, "neighbours_there_Å": "O 1.78, N 2.26", "guest_moves_Å": 1.1, "film's_largest_move_Å": 1.3, "lesser_sites_passed": 2}, {"top_eV": 2.61, "neighbours_at_the_top_Å": "O 1.85, N 2.04", "next_site_eV": 1.86, "neighbours_there_Å": "O 1.88, N 2.15, Si 2.50", "guest_moves_Å": 1.6, "film's_largest_move_Å": 1.0}, {"top_eV": 3.26, "neighbours_at_the_top_Å": "O 1.91", "next_site_eV": 2.16, "neighbours_there_Å": "N 2.22, N 2.24, Si 2.42", "guest_moves_Å": 4.1, "film's_largest_move_Å": 1.1, "lesser_sites_passed": 6}, {"top_eV": 2.96, "neighbours_at_the_top_Å": "N 1.98, O 2.06, Si 2.45", "next_site_eV": 0.99, "neighbours_there_Å": "N 1.93, Si 2.32, O 2.41", "guest_moves_Å": 3.9, "film's_largest_move_Å": 0.5, "lesser_sites_passed": 1}, {"top_eV": 3.56, "neighbours_at_the_top_Å": "N 1.91, Si 2.22", "next_site_eV": 1.39, "neighbours_there_Å": "N 2.22, O 2.28, Si 2.38", "guest_moves_Å": 2.8, "film's_largest_move_Å": 1.2, "lesser_sites_passed": 1}, {"top_eV": 3.17, "neighbours_at_the_top_Å": "O 2.09, N 2.12", "next_site_eV": 3.09, "neighbours_there_Å": "O 2.16, O 2.16, N 2.28", "guest_moves_Å": 2.0, "film's_largest_move_Å": 0.3}], "film's_bonds_changed_at_the_end": {"broken": {"Si–N": 2, "Si–Si": 1}, "made": {"Si–N": 2, "Si–O": 1}}, "lasting_change_in_the_film_eV": 1.58}}, "cell 3": {"search": "5 paths that a learned potential proposed, 920 pulls (375 of them drawing together atoms of the film that had lost a bond) and 21 bands met 275 sites and 64 converged saddles, in 27,714 force calls, of which the last 7,488 gained little or nothing.", "barrier_eV": {"r²SCAN": 4.02, "r²SCAN+rVV10": 4.01, "PBEsol": 3.98, "HSE06": 4.13, "DD-PBE0": 4.15}, "r²SCAN": {"lowest_site": {"film's_bonds_changed": {"broken": {"Si–N": 4, "Si–O": 2}, "made": {"Si–N": 3, "Si–O": 2}}, "neighbours_Å": "N 1.85, N 1.92, Si 2.25, Si 2.30", "guest's_Bader_charge_e": 0.55, "cell's_moment_μB": 0, "highest_filled_level": {"over_the_film's_valence_edge_eV": -0.15, "share_on_the_guest": 0.23}, "film's_strain_energy_eV": 4.9, "atoms_within_3.6_Å_of_the_guest_xyz": "N 1.78 0.25 -0.41; N -0.92 -1.68 0.16; Si -1.50 1.63 0.36; Si -0.14 0.29 2.28; O 0.75 -1.29 -2.14; N -1.79 0.74 1.81; Si 1.54 1.08 -1.95; Si 0.03 -2.54 1.31; N 0.45 -1.41 2.58; Si 2.72 0.96 0.87; O -0.53 2.91 0.67; Si -1.62 -2.31 -1.25; O 1.07 2.55 -1.41; Si 1.16 -2.65 -1.44; N 0.35 0.86 -3.16; N 1.31 -3.02 0.25; Si 0.94 3.24 0.03; N -1.82 -1.34 -2.64; N 2.16 2.62 1.08; O -2.76 2.24 -0.46"}, "highest_top": {"distance_from_the_lowest_site_Å": 11.2, "film's_bonds_changed_since_then": {"broken": {"Si–N": 4, "Si–O": 3}, "made": {"Si–N": 4, "Si–O": 3}}, "neighbours_Å": "O 1.86, Si 2.24, O 2.46", "guest's_Bader_charge_e": 0.75, "cell's_moment_μB": 0, "highest_filled_level": {"over_the_film's_valence_edge_eV": 0.77, "share_on_the_guest": 0.33}, "lowest_empty_level": {"over_the_film's_valence_edge_eV": 2.81, "share_on_the_guest": 0.48}, "film's_strain_energy_eV": 4.45, "atoms_within_3.6_Å_of_the_guest_xyz": "O -0.14 1.85 -0.10; Si 2.16 -0.48 0.36; O -0.11 0.44 2.42; O 1.78 -1.62 -0.82; O -0.46 -2.49 0.31; N -2.64 -0.64 0.00; Si -1.46 2.00 -1.15; O -1.73 0.76 -2.15; Si -2.05 -2.08 0.49; Si 0.68 -2.82 -0.81; Si 1.02 2.63 -1.14; N 2.10 -0.99 2.03; N 2.05 1.72 -1.99; Si 1.33 0.05 3.14; Si -3.33 0.64 0.62; N -2.70 2.16 0.01; O 3.56 0.09 -0.11"}, "hops": [{"top_eV": 2.16, "neighbours_at_the_top_Å": "N 1.93, N 1.96, Si 2.24, Si 2.25, Si 2.85", "next_site_eV": 0.17, "neighbours_there_Å": "N 1.86, N 1.95, Si 2.24, Si 2.25", "guest_moves_Å": 0.6, "film's_largest_move_Å": 1.5}, {"top_eV": 3.12, "top_is": "the highest point of a pull or a band, as no saddle converged", "neighbours_at_the_top_Å": "N 1.98, N 1.99", "next_site_eV": 0.14, "neighbours_there_Å": "N 2.01, N 2.02, N 2.20", "guest_moves_Å": 4.0, "film's_largest_move_Å": 1.9, "lesser_sites_passed": 5}, {"top_eV": 3.5, "neighbours_at_the_top_Å": "N 1.91, N 2.06, Si 2.55", "next_site_eV": 1.38, "neighbours_there_Å": "N 2.07, Si 2.39", "guest_moves_Å": 1.7, "film's_largest_move_Å": 2.3, "lesser_sites_passed": 7}, {"top_eV": 3.03, "top_is": "the highest point of a pull or a band, as no saddle converged", "neighbours_at_the_top_Å": "N 2.05, Si 2.33, N 2.38", "next_site_eV": 1.07, "neighbours_there_Å": "N 1.95, N 2.14, Si 2.50, Si 2.60", "guest_moves_Å": 2.4, "film's_largest_move_Å": 1.8, "lesser_sites_passed": 11}, {"top_eV": 3.92, "neighbours_at_the_top_Å": "N 1.80, Si 2.27, O 2.40", "next_site_eV": 2.34, "neighbours_there_Å": "N 2.01, O 2.06, Si 2.30", "guest_moves_Å": 3.9, "film's_largest_move_Å": 1.2, "lesser_sites_passed": 1}, {"top_eV": 4.02, "neighbours_at_the_top_Å": "O 1.86, Si 2.24, O 2.46", "next_site_eV": 2.41, "neighbours_there_Å": "O 1.85, N 1.99, Si 2.40, Si 2.43", "guest_moves_Å": 2.7, "film's_largest_move_Å": 1.3}], "film's_bonds_changed_at_the_end": {"broken": {"Si–N": 5, "Si–O": 3}, "made": {"Si–N": 4, "Si–O": 3}}, "lasting_change_in_the_film_eV": -0.25}}}, "doubts": ["Some of these results are doubtful; see the notes after them."], "notes_on_the_results": {"doubts": ["In cell 2 the guest leaves the film damaged, so a lower way probably exists, which may be a collective one.", "At the lowest site in cell 3, the guest binds to or undoes a flaw of the cell's own (N with 2 bonds), which may hold some of the charge, and may be rarer in a real film."]}, "run_times": ["further relaxations at one charge, in r²SCAN at the searches' cutoff, in our DFT code, 3 runs (111 atoms): 1,011 to 1,917 s each on 8 vCPUs (Intel Xeon).", "a stretch of the search for hops, in r²SCAN at the searches' cutoff, in our DFT code, 9 runs (111 atoms): 2,730 to 7,338 s each on 16 vCPUs (AMD EPYC, AMD EPYC 9755, Intel Xeon).", "searches for saddles and their ends with a learned potential, and not DFT, 6 runs (111 atoms): 123 to 444 s each on one shared H100.", "saddles from proposed paths, in r²SCAN at the searches' cutoff, in our DFT code, 3 runs (111 atoms): 1,242 to 4,269 s each on 8 vCPUs (AMD EPYC, Intel Xeon).", "bands that could complete a lower chain, in r²SCAN at the searches' cutoff, in our DFT code, 3 runs (111 atoms): 38 to 65 s each on one H100.", "single points in r²SCAN, with the search for lower states, in our DFT code, 12 runs (110 to 111 atoms): 38 to 1,854 s each on 8 vCPUs (AMD EPYC, AMD EPYC 9755, Intel Xeon, Intel Xeon 6975P-C).", "single points in r²SCAN, then r²SCAN+rVV10, then PBEsol, with the search for lower states, in our DFT code, 8 runs (111 atoms): 95 to 191 s each on 8 vCPUs (AMD EPYC, AMD EPYC 9755).", "single points in HSE06, then DD-PBE0, with the search for lower states, in our DFT code, 8 runs (111 atoms): 24 to 38 s each on one H100.", "relaxations of the film with the guest taken out, in r²SCAN at the searches' cutoff, in our DFT code, 3 runs (110 atoms): 164 to 391 s each on 4 vCPUs (AMD EPYC 9755).", "a stretch of the search for hops, in r²SCAN at the searches' cutoff, in our DFT code (111 atoms): 1,590 s on one H100."]}